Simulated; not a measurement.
{"formula": "Au4In2Bi3", "space_group": "C2/m", "property": "electric field gradients and quadrupole couplings", "method": {"name": "r²SCAN+rVV10", "program": "dft", "known_error": "These runs use's own PAW data, which differ from the ground state's."}, "notes": ["Spin–orbit coupling is left out, which can move the gradients at and beside Au, In and Bi. In our tests it moved some heavy elements' by next to nothing, and Bi's in Bi₂Se₃ by over half."], "caution": "Some of these results are doubtful; see the notes after them.", "structure": {"cell": {"a": 11.798, "b": 4.211, "c": 9.455, "beta": 109.85}, "sites": [["Au", "4i", 0.1156, 0, 0.6074], ["Au", "4i", 0.316, 0, 0.8744], ["In", "4i", 0.3533, 0, 0.1778], ["Bi", "2a", 0, 0, 0], ["Bi", "4i", 0.3798, 0, 0.6003]], "relaxed_in": "r²SCAN+rVV10", "starting_structure": "a calculated one from the Alexandria database"}, "values": {"sites": {"Au1": {"Vzz_1e21_V_per_m2": -15.5, "asymmetry": 0.29, "isotope": "197Au", "quadrupole_coupling_size_MHz": 206, "highest_NQR_line_MHz": 104}, "Au2": {"Vzz_1e21_V_per_m2": -16.7, "asymmetry": 0.02, "isotope": "197Au", "quadrupole_coupling_size_MHz": 221, "highest_NQR_line_MHz": 110}, "In": {"Vzz_1e21_V_per_m2": 9.82, "asymmetry": 0.31, "isotope": "115In", "quadrupole_coupling_size_MHz": 183, "highest_NQR_line_MHz": 30.3}, "Bi1": {"Vzz_1e21_V_per_m2": -25.9, "asymmetry": 0.17, "Vzz_axis": "at 73° to its shortest bond (to Au)", "isotope": "209Bi", "quadrupole_coupling_size_MHz": 264, "highest_NQR_line_MHz": 43.9}, "Bi2": {"Vzz_1e21_V_per_m2": -28.1, "asymmetry": 0.87, "Vzz_axis": "at 53° to its shortest bond (to Au)", "isotope": "209Bi", "quadrupole_coupling_size_MHz": 287, "highest_NQR_line_MHz": 44.7}}}, "ground_state": {"method": "r²SCAN+rVV10", "program": "dft", "energy_above_hull_meV_per_atom": 101, "magnetic_order": "none"}, "notes_on_the_results": {"notes": ["The gradients are for atoms at rest. Vzz is the tensor's principal value of largest size. A coupling is the size of eQVzz/h, for the isotope's tabulated quadrupole moment Q (Stone, IAEA, INDC(NDS)-0833, 2021, and for Bi arXiv:2503.19488). A site's number counts its element's sites in the structure's order.", "At Bi1, a coarser mesh of k-points changes the gradient by 5%.", "By Löwdin's projections in the DFT code, Bi1's p orbital along the axis of Vzz holds 1.11 electrons, and the two across it 1.02 each on average; Bi2's p orbital along the axis of Vzz holds 1.10 electrons, and the two across it 1.03 each on average. These counts move charge from anions to cations, so they compare only between sites with like neighbours, and to about 0.03 electron. In our tests an imbalance of under 0.2 electron followed the gradient poorly.", "The gradient at Au1 and Au2 is less sure than the known error says. Those of linear gold(I) were 11 to 38% too small, and those of square-planar gold(III) up to 1.9 mm/s off, most of all where the measured one is near zero.", "At Au1, Au2 and In, a coarser mesh of k-points may change the gradient by up to a quarter, or by 0.04 × 10²¹ V/m² where it is small.", "Where the asymmetry is near 1, Vzz's sign and axis say little."]}, "run_times": {"this_property": ["r²SCAN+rVV10 single point with electric field gradients (9 atoms, 1,920 k-points): 2.4 min on 16 vCPUs (Intel Xeon).", "r²SCAN+rVV10 single point with electric field gradients on a coarser k-mesh as a check (9 atoms, 972 k-points): 72 s on 4 vCPUs (Intel Xeon).", "r²SCAN+rVV10 single point (9 atoms, 480 k-points): 12 s on 16 vCPUs (AMD EPYC).", "Together these used 47 vCPU-minutes."]}}